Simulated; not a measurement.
{"property": "core-level binding energies and their shifts (XPS)", "surface": "Ir(111), with a quarter layer of O in fcc hollows (2×2)", "species": "Ru(EtCp)2 (bis(ethylcyclopentadienyl)ruthenium), adsorbed whole. 1 of its C is bonded to 1 Ir of the surface. Within the adsorbate 1 Ru–H bond formed.", "structure_from": "r²SCAN+rVV10 in our DFT code relaxed it, after a search with a learned potential. It's the lowest structure found in which the adsorbate stays whole, and its reactions, which may lead lower, weren't searched for. In that functional it lies at -1.71 eV from the clean slab and the free adsorbate.", "series": ["Core levels after adsorption of compounds of Ru on Ir(111), with a quarter layer of O in fcc hollows (2×2), changing the ligands", "Core levels after adsorption of Ru(EtCp)2 on metals with adsorbed O, changing the metal, with its usual cover of O"], "slab": "The slab was cut from the bulk crystal, with 4 atomic layers. The lowest 2 are held at the bulk's places. Here its cell has 64 Ir, 4 O, Ru, 14 C and 18 H in all, on 1.02 nm², which makes 0.98 of the added species per nm².", "definition": "A binding energy is the energy that takes one electron out of that atom's core shell, with the other electrons relaxed and the nuclei held, as in the main line of an X-ray photoelectron spectrum (XPS). It counts from the Fermi level. For a shift from a gas, the clean face's work function is added. A shift is this line less the other, so that a positive one is a higher binding energy. Its initial-state part is the change in the depth of the shell's Kohn–Sham level without a hole, and its final-state part is the rest, which is negative where the hole is better screened. Satellites, multiplets and vibrations are left out.", "method": "Plane-wave PAW DFT in VASP 6.6.1, in r²SCAN, RPBE and PBEsol, all on that one structure, with a cutoff of 450 eV, real-space projectors, Gaussian smearing of 0.15 eV, a shifted 3×3 mesh, and the Coulomb kernel cut off across the vacuum. The PAW files are Ir, O, Ru, C and H. Each energy is the difference of two self-consistent total energies, with and without the hole (ΔSCF). The hole is spherical and has no spin, and the rest of the core is frozen. The runs have no spin. The electron goes to the Fermi level. Our own classical correction, for a charge and its mirror image with the calculated dipole, takes out the repulsion of the hole's periodic images. Charges are Bader's, from critic2, and count the hole's own. They're only a rough guide to a shift, since a hole makes its atom's basin swell, and the border between two atoms of one element moves easily. So a species' gain of Bader electrons overstates what the hole draws from the slab, most of all where its atom is bonded to the surface. A bond here is a distance within about 0.4 Å of the sum of two covalent radii.", "scale": "The calculation gives only differences, so each functional is made to match one measured line of each element, which no shift depends on: Ru 3d5/2 at 280 eV from the Fermi level in ruthenium (as given by the X-Ray Data Booklet); C 1s at 290.84 eV in CH4 gas (as given by Wang and Chong, 2025); Ir 4f7/2 at 60.8 eV from the Fermi level in iridium (as given by the X-Ray Data Booklet).", "known_errors": "Our lab check was on faces of metals, clean and with atoms or small molecules. r²SCAN missed 19 measured shifts of the substrate's own top atoms by 0.07 eV on average, or 20% of their mean size (RPBE by 0.06 eV and PBEsol by 0.06 eV), and by 0.1 at most, and had the right sign in 15 of the 15 of 0.2 eV or more. It missed 34 binding energies by 0.20 eV on average, or 0.05% (RPBE by 0.26 eV and PBEsol by 0.27 eV), and by 0.7 at most. In a change of those from one species or surface to another it missed by 0.29 eV, or 23% of the changes' mean size. That met our own marks. It had no case like this one, with such a species on this sort of substrate, so these values' errors may be larger. A transition metal's own line in a compound is less sure: r²SCAN missed 6 measured shifts of Ti, Cr, Fe and Co between gases by 0.45 eV on average, or 18% (HSE06 by 0.30 eV). The scale of Ru is set in a metallic crystal, and carries over to other materials less well. On such scales r²SCAN's binding energies of gases were off from measurements by -0.1 to +0.1 eV for Sn, -1.2 to -0.3 eV for Ti, -1.1 to -0.3 eV for Cr, +0.3 to +0.4 eV for Fe and +0.2 to +0.9 eV for Co (at most 0.3%), and no other element was tested. A distance between such a line and another element's has that error too, and shifts between like compounds should be surer. On the molecules by which we chose the PAW files, r²SCAN's shifts differed on average from those of all-electron PySCF, whose whole core relaxes, by 0.34 eV for Ru (5%; 3 molecules; 0.07 eV in the final-state part alone) and 0.05 eV for C (1%; 10 molecules; 0.03 eV in the final-state part alone). No all-electron calculation has tested the frozen core of Ir. In tests on Al, Cu or Ru, a line moved by 0.02 eV on average and 0.07 at most with the holes twice as far apart, at the same coverage (6 holes, in PBEsol); by 0.01 eV on average and 0.02 at most with a finer k-mesh (6 holes, in PBEsol); by 0.04 eV on average and 0.14 at most with a cutoff of 600 eV and exact projectors (6 holes, in r²SCAN). At the top of a tall species the holes' distance moved one by 0.11 eV. No thicker slab of a metal was tested. No shift of a surface species from a free molecule was checked against measurements, and such a one also has the error of the face's vacuum level. The lines are for this coverage, and include the field of the species in the other cells. In three PBEsol tests outside metals, a quarter of the coverage moved a line by 0.14 to 0.37 eV, or 14 to 27% of the species' change to the vacuum level. A line also depends on its structure: bonds 0.02 Å shorter moved one molecule's Hf 4f by 0.22 eV.", "doubts_on_the_structure": ["It counts as whole, but has 1 C–H bond stretched by over 18%, and so has gone part of the way to a reaction."], "substrate": {"about": "Its own lines are of a hole in a supercell of 64 atoms of the bulk crystal, at the slab's calculated lattice. The scales' crystals have lattices of their own, so even a pure metal's line can differ a little from the one that sets its scale.", "binding_energy_eV": {"Ir 4f7/2": {"r²SCAN": 60.81, "RPBE": 60.81, "PBEsol": 60.81}}, "clean_face's_work_function_eV": {"r²SCAN": 5.71, "RPBE": 5.47, "PBEsol": 5.73}, "work_function_with_the_species_in_r²SCAN_eV": 3.7}, "lines": [{"line": "Ru 3d5/2", "atom": "Ru1", "which_is": "Ru in Ru(EtCp)2, bonded to H and 10 C", "atoms_like_it_with_itself": 1, "bond_lengths_ang": {"H": [1.8], "C": "2.17 to 2.23"}, "height_over_the_clean_face's_outermost_heavy_atom_ang": 2.8, "binding_energy_eV": {"r²SCAN": 280.69, "RPBE": 280.66, "PBEsol": 280.56}, "shifts": [{"from": "free Ru(EtCp)2's Ru bonded to 10 C", "eV": {"r²SCAN": 0.92, "RPBE": 0.76, "PBEsol": 0.87}, "initial-state_part_in_r²SCAN_eV": 2.75, "final-state_part_in_r²SCAN_eV": -1.83}], "in_r²SCAN": {"bader_charge_without_and_with_the_hole_e": [0.65, 0.36], "species'_gain_of_bader_electrons_with_the_hole": 0.68, "correction_for_the_hole's_images_already_included_eV": -0.05}}, {"line": "C 1s", "atom": "C2", "which_is": "C in Ru(EtCp)2, bonded to H, 2 C and Ru, and to Ir of the surface", "atoms_like_it_with_itself": 1, "bond_lengths_ang": {"H": [1.28], "C": [1.47, 1.47], "Ru": [2.19], "surface Ir": [2.1]}, "height_over_the_clean_face's_outermost_heavy_atom_ang": 1.0, "binding_energy_eV": {"r²SCAN": 284.89, "RPBE": 284.97, "PBEsol": 285.04}, "shifts": [{"from": "free Ru(EtCp)2's C bonded to H, 2 C and Ru (the one at 289.87 eV in r²SCAN, 1.43, 1.43 and 2.18 Å from its heavy neighbours)", "eV": {"r²SCAN": 0.73, "RPBE": 0.63, "PBEsol": 0.77}, "initial-state_part_in_r²SCAN_eV": 2.78, "final-state_part_in_r²SCAN_eV": -2.05}], "in_r²SCAN": {"bader_charge_without_and_with_the_hole_e": [-0.21, -1.03], "species'_gain_of_bader_electrons_with_the_hole": 0.65, "correction_for_the_hole's_images_already_included_eV": -0.05}}, {"line": "C 1s", "atom": "C3", "which_is": "C in Ru(EtCp)2, bonded to H, 2 C and Ru", "atoms_like_it_with_itself": 7, "bond_lengths_ang": {"H": [1.08], "C": [1.42, 1.43], "Ru": [2.2]}, "height_over_the_clean_face's_outermost_heavy_atom_ang": 3.4, "doubt": "With a hole in every cell the work function is under 2 eV, so the species probably draws too many electrons. In one such test, putting the holes twice as far apart cut those by 30%, and the line by 0.11 eV.", "binding_energy_eV": {"r²SCAN": 285.0, "RPBE": 285.06, "PBEsol": 285.07}, "shifts": [{"from": "free Ru(EtCp)2's C bonded to H, 2 C and Ru (the one at 289.86 eV in r²SCAN, 1.43, 1.43 and 2.18 Å from its heavy neighbours)", "eV": {"r²SCAN": 0.85, "RPBE": 0.74, "PBEsol": 0.82}, "initial-state_part_in_r²SCAN_eV": 2.22, "final-state_part_in_r²SCAN_eV": -1.37}], "in_r²SCAN": {"bader_charge_without_and_with_the_hole_e": [-0.07, -1.25], "species'_gain_of_bader_electrons_with_the_hole": 0.51, "range_of_the_like_atoms'_initial-state_shifts_from_this_one_eV": [-0.24, 0.15], "correction_for_the_hole's_images_already_included_eV": -0.14}}, {"line": "C 1s", "atom": "C4", "which_is": "C in Ru(EtCp)2, bonded to 3 C and Ru", "atoms_like_it_with_itself": 2, "bond_lengths_ang": {"C": [1.43, 1.44, 1.49], "Ru": [2.21]}, "height_over_the_clean_face's_outermost_heavy_atom_ang": 3.1, "doubt": "With a hole in every cell the work function is under 2 eV, so the species probably draws too many electrons. In one such test, putting the holes twice as far apart cut those by 30%, and the line by 0.11 eV.", "binding_energy_eV": {"r²SCAN": 284.96, "RPBE": 285.02, "PBEsol": 285.08}, "shifts": [{"from": "free Ru(EtCp)2's C bonded to 3 C and Ru", "eV": {"r²SCAN": 0.72, "RPBE": 0.61, "PBEsol": 0.69}, "initial-state_part_in_r²SCAN_eV": 2.13, "final-state_part_in_r²SCAN_eV": -1.41}], "in_r²SCAN": {"bader_charge_without_and_with_the_hole_e": [-0.03, -1.19], "species'_gain_of_bader_electrons_with_the_hole": 0.49, "range_of_the_like_atoms'_initial-state_shifts_from_this_one_eV": [0.0, 0.16], "correction_for_the_hole's_images_already_included_eV": -0.13}}, {"line": "C 1s", "atom": "C5", "which_is": "C in Ru(EtCp)2, bonded to 2 H and 2 C", "atoms_like_it_with_itself": 1, "bond_lengths_ang": {"H": [1.09, 1.09], "C": [1.49, 1.53]}, "height_over_the_clean_face's_outermost_heavy_atom_ang": 2.5, "doubt": "With a hole in every cell the work function is under 2 eV, so the species probably draws too many electrons. In one such test, putting the holes twice as far apart cut those by 30%, and the line by 0.11 eV.", "binding_energy_eV": {"r²SCAN": 284.73, "RPBE": 284.83, "PBEsol": 284.73}, "shifts": [{"from": "free Ru(EtCp)2's C bonded to 2 H and 2 C", "eV": {"r²SCAN": 0.01, "RPBE": -0.07, "PBEsol": -0.01}, "initial-state_part_in_r²SCAN_eV": 1.48, "final-state_part_in_r²SCAN_eV": -1.47}], "in_r²SCAN": {"bader_charge_without_and_with_the_hole_e": [0.11, -1.08], "species'_gain_of_bader_electrons_with_the_hole": 0.36, "correction_for_the_hole's_images_already_included_eV": -0.12}}, {"line": "C 1s", "atom": "C6", "which_is": "C in Ru(EtCp)2, bonded to 2 H and 2 C", "atoms_like_it_with_itself": 1, "bond_lengths_ang": {"H": [1.09, 1.09], "C": [1.49, 1.53]}, "height_over_the_clean_face's_outermost_heavy_atom_ang": 4.1, "doubt": "With a hole in every cell the work function is under 2 eV, so the species probably draws too many electrons. In one such test, putting the holes twice as far apart cut those by 30%, and the line by 0.11 eV. The hole draws much of an electron from the slab, although it lies over 4 Å above the surface. That state may be weak in a spectrum, whose main line would then lie higher.", "binding_energy_eV": {"r²SCAN": 285.84, "RPBE": 285.91, "PBEsol": 285.83}, "shifts": [{"from": "free Ru(EtCp)2's C bonded to 2 H and 2 C", "eV": {"r²SCAN": 1.12, "RPBE": 1.02, "PBEsol": 1.09}, "initial-state_part_in_r²SCAN_eV": 2.0, "final-state_part_in_r²SCAN_eV": -0.88}], "in_r²SCAN": {"bader_charge_without_and_with_the_hole_e": [0.1, -1.1], "species'_gain_of_bader_electrons_with_the_hole": 0.49, "correction_for_the_hole's_images_already_included_eV": -0.21}}, {"line": "C 1s", "atom": "C7", "which_is": "C in Ru(EtCp)2, bonded to 3 H and C", "atoms_like_it_with_itself": 1, "bond_lengths_ang": {"H": [1.09, 1.09, 1.09], "C": [1.53]}, "height_over_the_clean_face's_outermost_heavy_atom_ang": 2.7, "doubt": "With a hole in every cell the work function is under 2 eV, so the species probably draws too many electrons. In one such test, putting the holes twice as far apart cut those by 30%, and the line by 0.11 eV.", "binding_energy_eV": {"r²SCAN": 284.58, "RPBE": 284.71, "PBEsol": 284.56}, "shifts": [{"from": "free Ru(EtCp)2's C bonded to 3 H and C", "eV": {"r²SCAN": 0.0, "RPBE": -0.06, "PBEsol": 0.0}, "initial-state_part_in_r²SCAN_eV": 1.43, "final-state_part_in_r²SCAN_eV": -1.43}], "in_r²SCAN": {"bader_charge_without_and_with_the_hole_e": [-0.02, -1.1], "species'_gain_of_bader_electrons_with_the_hole": 0.34, "correction_for_the_hole's_images_already_included_eV": -0.14}}, {"line": "C 1s", "atom": "C8", "which_is": "C in Ru(EtCp)2, bonded to 3 H and C", "atoms_like_it_with_itself": 1, "bond_lengths_ang": {"H": [1.09, 1.09, 1.09], "C": [1.53]}, "height_over_the_clean_face's_outermost_heavy_atom_ang": 3.7, "doubt": "With a hole in every cell the work function is under 2 eV, so the species probably draws too many electrons. In one such test, putting the holes twice as far apart cut those by 30%, and the line by 0.11 eV.", "binding_energy_eV": {"r²SCAN": 285.34, "RPBE": 285.48, "PBEsol": 285.33}, "shifts": [{"from": "free Ru(EtCp)2's C bonded to 3 H and C", "eV": {"r²SCAN": 0.79, "RPBE": 0.74, "PBEsol": 0.79}, "initial-state_part_in_r²SCAN_eV": 1.81, "final-state_part_in_r²SCAN_eV": -1.02}], "in_r²SCAN": {"bader_charge_without_and_with_the_hole_e": [0.1, -1.1], "species'_gain_of_bader_electrons_with_the_hole": 0.43, "correction_for_the_hole's_images_already_included_eV": -0.24}}, {"line": "Ir 4f7/2", "atom": "Ir9", "which_is": "surface Ir bonded to 9 Ir, and to C of the species", "atoms_like_it_with_itself": 1, "bond_lengths_ang": {"Ir": "2.72 to 2.78", "species C": [2.1]}, "height_over_the_clean_face's_outermost_heavy_atom_ang": -1.1, "binding_energy_eV": {"r²SCAN": 60.48, "RPBE": 60.49, "PBEsol": 60.49}, "shifts": [{"from": "the substrate's own line", "eV": {"r²SCAN": -0.33, "RPBE": -0.32, "PBEsol": -0.32}, "initial-state_part_in_r²SCAN_eV": -0.51, "final-state_part_in_r²SCAN_eV": 0.18}], "in_r²SCAN": {"bader_charge_without_and_with_the_hole_e": [0.07, -0.1], "correction_for_the_hole's_images_already_included_eV": 0.0}}], "agreement_of_the_functionals": {"shifts_whose_sign_they_agree_on": 7, "shifts_whose_sign_they_disagree_on": 0, "other_shifts_within_0.1_eV_of_zero_in_one_or_more": 2, "their_mean_span": "0.09 eV, or 15% of the shifts' mean size"}, "clean_face's_top_atoms'_binding_energies_in_r²SCAN_eV": ["Ir bonded to O and 9 Ir, 1.2 Å deep: 60.71", "Ir bonded to 9 Ir, 1.3 Å deep: 60.08", "Ir bonded to 12 Ir, 3.4 Å deep: 60.88"], "structure": {"about": "In Å, with z along the outward normal. The atoms with lines are numbered, and the rest of the species and the slab's nearest atoms follow.", "cell_ang": [[10.844, 0.0, 0.0], [-5.422, 9.391, 0.0], [0.0, 0.0, 24.0]], "atoms": ["Ru1 0.00 0.00 0.00", "C2 -1.04 0.69 -1.80", "C3 0.73 -1.97 0.66", "C4 2.18 -0.17 0.32", "C5 3.27 0.67 -0.27", "C6 -1.30 2.86 1.30", "C7 4.65 0.04 -0.10", "C8 -2.29 3.97 0.91", "Ir9 -0.95 0.63 -3.90", "C 1.68 -1.40 -0.23", "C 1.51 0.01 1.57", "C 0.62 -1.09 1.78", "H 1.96 -1.81 -1.20", "H 3.08 0.81 -1.34", "H 3.24 1.67 0.18", "H 4.90 -0.09 0.96", "H 5.42 0.68 -0.55", "H 4.70 -0.93 -0.59", "H 1.66 0.84 2.24", "H -0.03 -1.23 2.63", "H 0.18 -2.89 0.49", "C -2.12 0.59 0.29", "C -1.32 1.78 0.28", "C -0.65 1.83 -0.97", "C -1.96 -0.08 -0.94", "H -2.73 0.26 1.11", "H -1.55 2.45 2.28", "H -0.29 3.28 1.38", "H -3.30 3.57 0.83", "H -2.02 4.40 -0.06", "H -2.29 4.77 1.65", "H 0.04 2.60 -1.27", "H 0.01 -0.04 -1.80", "H -2.42 -1.02 -1.22", "O -9.07 2.20 -2.75", "O -0.95 -2.51 -2.73", "O 4.47 -2.50 -2.72", "Ir -2.36 -1.70 -3.98", "Ir -3.68 0.56 -3.97", "Ir -2.26 3.02 -3.97", "Ir 0.46 -1.70 -3.97", "Ir 0.36 3.02 -3.99", "Ir 1.77 0.57 -3.98", "Ir -2.29 1.40 -6.19", "Ir -0.95 -0.93 -6.19", "Ir 0.40 1.40 -6.19", "Ir 3.07 -1.69 -3.96", "Ir -6.37 0.63 -4.03", "O -3.66 2.19 -2.74", "Ir -7.66 3.01 -3.96"]}, "run_times": ["the ground state of a slab in VASP, in PBEsol and then RPBE and then r²SCAN (101 atoms): 2,535 s on 16 vCPUs (Intel Xeon).", "a core hole of a slab in VASP, in PBEsol and then RPBE and then r²SCAN, 9 runs (101 atoms): 1,885 to 3,429 s each on 16 vCPUs (AMD EPYC, Intel Xeon)."]}